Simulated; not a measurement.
{"formula": "Bi6RuO12", "space_group": "P-1", "property": "electronic permittivity and Born charges", "method": {"name": "HSE06 perturbation theory, with the ions held, on the structure from r²SCAN, in its magnetic order", "program": "dft", "known_error": "In our tests of HSE06 on 15 magnetic insulators, beside four in which it gave no value or didn't finish, the electronic permittivity was typically 6% from the measured one, and no crystal's mean error was much over 10%, except in two compounds of Eu, whose values were 20 and 51% too high, but no tested crystal had a moment on a 4d or 5d metal."}, "notes": ["HSE06, or a U, can also open a gap in a crystal that is really a metal, and an insulator's response then doesn't apply to it.", "The structure's stability wasn't tested in HSE06.", "The remaining notes are on the crystal's structure and ground state.", "Without a U, r²SCAN can turn an insulating oxide or halide with moments into a metal.", "The magnetic orders were compared without spin–orbit coupling, which is strong on Ru, and can change which is lowest.", "r²SCAN can give a metal moments that are too large, or that the real one lacks, and can choose the wrong order."], "caution": "Some of these results are doubtful; see the notes after them.", "values": {"electronic_permittivity": null, "refractive_index": null, "principal_refractive_indices": null, "birefringence": null, "reflectance_below_the_gap": null, "electronic_polarisability_Å3_per_formula_unit": null, "electronic_permittivity_tensor": null, "born_charges_e": null}, "structure": {"cell": {"a": 6.677, "b": 6.686, "c": 6.745, "alpha": 98.69, "beta": 101.7, "gamma": 100.14}, "sites": [["Bi", "2i", 0.1476, 0.5865, 0.2908], ["Bi", "2i", 0.2913, 0.143, 0.5837], ["Bi", "2i", 0.4176, 0.7076, 0.8532], ["Ru", "1a", 0, 0, 0], ["O", "2i", 0.0144, 0.7153, 0.935], ["O", "2i", 0.0717, 0.977, 0.2894], ["O", "2i", 0.1748, 0.4159, 0.5426], ["O", "2i", 0.2948, 0.0683, 0.9898], ["O", "2i", 0.4255, 0.5514, 0.1772], ["O", "2i", 0.4413, 0.8004, 0.5584]], "relaxed_in": "r²SCAN", "starting_structure": "a calculated one from the Alexandria database"}, "ground_state": {"method": "r²SCAN", "program": "dft", "energy_above_hull_meV_per_atom": 25, "magnetic_order": "antiferromagnetic"}, "notes_on_the_results": {"notes": ["The numbers that follow are only as calculated, and are too unsure to count as results. The response to a field didn't converge with the k-points of our usual mesh, and a run on a finer one gave no result.", "Electronic permittivity ε∞, with the ions held: principal values of 7.66, 8.83 and 16.03, with a mean of 10.84. Well below the gap and above the vibrations, the mean gives a refractive index of 3.292, and the birefringence is 1.236.", "Born charges in e, as means over directions, with their range over an element's sites: Bi +4.83 to +5.40, Ru +10.15, O −3.63 to −3.18.", "The crystal has no gap in r²SCAN, and a separate run found one of 0.43 eV in HSE06. Spin–orbit coupling, which is left out, may narrow or close this gap. In our tests on 266 insulators with bismuth, it took 0.45 eV off the gap in the median, and up to 1.7.", "Where the gap without exact exchange is narrow or closed, as it is here, HSE06's electronic permittivity can be far off.", "The remaining notes are on the crystal's structure and ground state.", "The crystal's relaxation began in space group R-3 with 19 atoms in the primitive cell, and didn't keep that symmetry.", "Against the structure on which the magnetic orders were first compared, the lowest one's relaxation strains the crystal by up to 1.9% and shifts atoms by up to 0.12 Å."]}, "run_times": {"this_property": ["HSE06 single point (38 atoms, 18 k-points, spin-polarised): 42 min on 16 vCPUs (Intel Xeon).", "HSE06 DFPT permittivity and Born charges with their ground state (38 atoms, 18 k-points, spin-polarised): 2.4 h on 32 vCPUs (AMD EPYC).", "PBEsol+U single point, 6 runs (38 atoms, 24 k-points, spin-polarised): 14 to 62 s each on 16 vCPUs, summing to 2.7 min.", "PBEsol+U single point (38 atoms, 192 k-points, spin-polarised): 94 s on 32 vCPUs (AMD EPYC).", "PBEsol+U search for the lowest filling of the orbitals (38 atoms, 9 k-points, spin-polarised, light settings): 69 s on 4 vCPUs (Intel Xeon).", "PBEsol+U single point with band energies (38 atoms, 192 k-points, bands at 232 k-points, spin-polarised): 5.7 min on 16 vCPUs (AMD EPYC).", "HSE06 DFPT permittivity and Born charges with their ground state, out of memory (38 atoms, 64 k-points, spin-polarised): 2.3 h on 32 vCPUs (AMD EPYC).", "Together these used 165 vCPU-hours."]}}